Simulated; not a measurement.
{"formula": "ZnH4C4O4", "space_group": "C2/c", "property": "Seebeck coefficient against doping and temperature", "of": {"carriers": "electrons"}, "method": {"name": "Boltzmann equation at a constant relaxation time, on HSE06's bands with spin–orbit coupling, as our own script fitted them to its levels and r²SCAN's", "program": "The DFT code and BoltzTraP2 26.3.1", "known_error": "In our only tests with gaps over 1 eV in r²SCAN, on three oxides and TiCoSb, whose gaps reach 2.2 eV, it fell short of all 14 measured coefficients, typically by a third."}, "notes": ["BoltzTraP2 interpolated the bands from 175 k-points that symmetry leaves distinct, and misses further points near the edges by about 3 meV.", "Each mass is that of one parabolic band with as many electrons and the same conductivity or Seebeck coefficient.", "The values without an axis are for grains of all orientations side by side. In so low a symmetry the axes are the conductivity's principal ones, which are found anew at each doping and temperature.", "While one sign of carrier conducts, the coefficient depends on how the relaxation time changes with energy, and not on its length. The second set of values has scattering in proportion to the density of states, which in doped crystals missed measurements by more, nearly always falling short, and sometimes had the wrong sign.", "Doping only moves the Fermi level in the static crystal's bands, which is crude at 10²¹ per cm³. Phonon drag and polarons are left out, and whether the crystal can be so doped or so heated isn't calculated.", "The remaining notes are on the crystal's structure and ground state.", "The gap in r²SCAN is typically 20 to 30% too narrow, by our tests."], "caution": "Some of these results are doubtful; see the notes after them.", "values": {"net_doping_per_cm3": [1e+18, 1e+19, 1e+20, 1e+21], "seebeck_coefficient_microvolt_per_K": {"300 K": [-735, -537, -340, -152], "600 K": [-798, -599, -401, -203], "900 K": [-828, -630, -432, -233]}, "seebeck_coefficient_with_scattering_by_density_of_states_microvolt_per_K": {"300 K": [-702, -504, -310, -145], "600 K": [-787, -589, -391, -197], "900 K": [-819, -620, -422, -224]}, "seebeck_coefficient_by_axis_microvolt_per_K": {"best conducting": {"300 K": [-744, -545, -348, -157], "600 K": [-799, -601, -402, -203], "900 K": [-828, -630, -431, -232]}, "second": {"300 K": [-728, -530, -333, -149], "600 K": [-797, -599, -401, -204], "900 K": [-829, -631, -432, -234]}, "third": {"300 K": [-725, -526, -328, -136], "600 K": [-793, -595, -397, -203], "900 K": [-827, -629, -430, -233]}}, "conductivity_over_relaxation_time_1e18_per_ohm_m_s": {"300 K": [0.0069, 0.069, 0.69, 6.5], "600 K": [0.0062, 0.062, 0.62, 6.0], "900 K": [0.0056, 0.056, 0.56, 5.5]}, "conductivity_over_relaxation_time_by_axis_1e18_per_ohm_m_s": {"best conducting": {"300 K": [0.0096, 0.096, 0.96, 9.4], "600 K": [0.009, 0.09, 0.89, 8.8], "900 K": [0.0082, 0.082, 0.82, 8.0]}, "second": {"300 K": [0.0085, 0.085, 0.84, 7.7], "600 K": [0.0074, 0.074, 0.74, 7.1], "900 K": [0.0068, 0.068, 0.68, 6.6]}, "third": {"300 K": [0.0026, 0.026, 0.26, 2.2], "600 K": [0.0022, 0.022, 0.22, 2.0], "900 K": [0.002, 0.02, 0.2, 1.9]}}, "fermi_level_above_the_conduction_band_bottom_eV": {"300 K": [-0.16, -0.1, -0.04, 0.04], "600 K": [-0.37, -0.25, -0.13, 0.0], "900 K": [-0.59, -0.42, -0.24, -0.04]}, "conductivity_mass_in_electron_masses": {"300 K": [4.1, 4.1, 4.1, 4.4], "600 K": [4.6, 4.6, 4.6, 4.7], "900 K": [5.0, 5.0, 5.0, 5.1]}, "seebeck_mass_in_electron_masses": {"300 K": [6.5, 6.5, 6.5, 6.2], "600 K": [5.3, 5.3, 5.2, 4.9], "900 K": [4.5, 4.5, 4.4, 4.2]}, "highest_power_factor_over_relaxation_time_1e10_W_per_m_K2_s": {"300 K": 15, "600 K": 25, "900 K": 30}, "doping_at_that_power_factor_per_cm3": {"300 K": 9e+20, "600 K": 1e+21, "900 K": 1e+21}, "seebeck_coefficient_at_that_power_factor_microvolt_per_K": {"300 K": -164, "600 K": -203, "900 K": -233}, "gap_of_these_bands_eV": 6.9}, "structure": {"cell": {"a": 7.09, "b": 6.622, "c": 11.725, "beta": 102.52}, "sites": [["Zn", "4e", 0, 0.0177, 0.25], ["H", "8f", 0.1194, 0.3564, 0.5914], ["H", "8f", 0.2145, 0.4969, 0.4932], ["C", "8f", 0.0985, 0.4966, 0.5412], ["C", "8f", 0.1338, 0.3322, 0.1278], ["O", "8f", 0.0071, 0.1955, 0.1185], ["O", "8f", 0.2133, 0.1728, 0.7929]], "relaxed_in": "r²SCAN", "starting_structure": "a measured one from the Crystallography Open Database"}, "ground_state": {"method": "r²SCAN", "program": "dft", "energy_above_hull_meV_per_atom": 104, "magnetic_order": "none"}, "notes_on_the_results": {"notes": ["The bands are r²SCAN's, corrected by a fit to HSE06's own levels at 49 k-points. Near the edges the fit misses a point that is left out of it by about 11 meV, on average.", "The bands have a gap of 6.90 eV, against a gap of 5.50 eV in r²SCAN with spin–orbit coupling.", "Within 0.3 eV of their bottom, the conduction bands have minima at a point near k = (0.01, 0.23, 0) (2 valleys), at Γ (one valley, 0.22 eV higher) and at Γ (one valley, 0.24 eV higher). Here k is in the reciprocal axes of the conventional cell. Near the valence band's top the fit misses one of HSE06's own levels by 27 meV. Valleys with a barrier of under 15 meV between them count as one.", "The highest power factor is sought among the dopings of 10¹⁷ to 10²¹ per cm³ that give the coefficient the carriers' own sign, and leave the Fermi level within 0.5 eV of the gap. At 600 and 900 K it is still rising at one of those limits."]}, "run_times": {"this_property": ["r²SCAN+SOC single point with band energies, 5 runs (26 atoms, 48 k-points): from 12 s (bands at 7 k-points) to 33 s (bands at 85 k-points) on 16 vCPUs (AMD EPYC), summing to 1.9 min.", "Gaussian-process model of a hybrid's correction to the bands, 4 runs: 2 to 3 s each on 4 vCPUs (Intel Xeon), summing to 9 s.", "HSE06+SOC single point with band energies, 3 runs (26 atoms, 16 k-points, light settings): from 90 s (bands at 12 k-points) to 2.1 min (bands at 18 k-points) on 16 vCPUs (AMD EPYC), summing to 5.3 min.", "BoltzTraP2, band interpolation and Boltzmann transport (26 atoms, 17 bands, 175 irreducible k-points): 5 s on 4 vCPUs (Intel Xeon).", "BoltzTraP2, band interpolation and search for valleys (26 atoms, 17 bands, 175 irreducible k-points): 3 s on 4 vCPUs (AMD EPYC).", "Together these used 1.9 vCPU-hours."]}}